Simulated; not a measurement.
{"formula": "KNaNpCl6", "space_group": "P-31c", "property": "refractive index and optical absorption", "method": {"name": "r²SCAN+rVV10 by independent particles, moved to HSE06's gap, without excitons, local fields, phonons or spin–orbit coupling", "program": "dft", "known_error": "We have no test on magnets, and in our tests on 54 other crystals with direct gaps over 1.2 eV, it missed the refractive index measured below the gap by 3% on average."}, "notes": ["In a magnet one shift for all transitions is crude, and those within an ion's own shell, which colour many such crystals, are missing. With Np, spin–orbit coupling could lower the edge by anything from almost nothing to about 1.2 eV, and no value from this spectrum is corrected for that. If p, d or f levels of Np form a band edge, spin–orbit coupling mixes them, which can brighten a weak or forbidden transition, though not one that parity forbids. r²SCAN+rVV10 misplaces the f levels of Np, so the transitions from or to them are unreliable.", "Spin–orbit coupling, which is left out, splits a partly filled f shell, and may change the gap and this spectrum markedly.", "The onsets share the error of HSE06's gap. We have no test on such magnets, and in our tests on four magnetic dioxides of actinides HSE06 missed the measured gap by 0.3 eV on average.", "The remaining notes are on the crystal's structure and ground state.", "A partly filled 5f shell has several states in r²SCAN, and a calculation can end in one that is up to 0.1 eV per atom above the lowest, with another gap and another ranking of the magnetic orders.", "The ground state's moments on neptunium are the spins alone, without the orbital moments that spin–orbit coupling brings. The real moments on neptunium, and their order, may be quite different, or they may vanish.", "r²SCAN puts the filled 5f levels of neptunium too high and the empty ones too low, so the real gap may be much wider than r²SCAN's, as it was by 1.5 to 2 eV in our tests of three dioxides.", "With spin–orbit coupling a gap in r²SCAN+rVV10 is usually too narrow, so it needn't be nearer the real one than the gap without.", "r²SCAN+rVV10 can choose the wrong magnetic order, or give one to a crystal that really has none."], "caution": "The crystal's structure or ground state is in some doubt; see the notes after the results.", "structure": {"cell": {"a": 7.021, "c": 12.859}, "sites": [["K", "2b", 0, 0, 0], ["Na", "2c", "1/3", "2/3", 0.25], ["Np", "2d", "2/3", "1/3", 0.25], ["Cl", "12i", 0.0173, 0.3736, 0.6337]], "relaxed_in": "r²SCAN+rVV10", "starting_structure": "a calculated one from the Alexandria database"}, "values": {"refractive_index_at_long_wavelengths": 1.65, "electronic_permittivity": 2.72, "refractive_index_at_589_nm": 1.67, "refractive_index_at_589_nm_by_polarisation": {"across c": 1.68, "along c": 1.67}, "birefringence_at_long_wavelengths": 0.01, "birefringence_at_589_nm": 0.011, "abbe_number": 36, "onset_of_direct_absorption_at_1_per_μm_eV": 3.74, "onset_above_band_gap_eV": 0.05, "onset_of_direct_absorption_at_10_per_μm_eV": 4.93, "direct_absorption_at_589_nm_per_μm": 0, "efficiency_of_an_ideal_solar_cell_0.5_μm_thick_by_direct_absorption_percent": 0.3}, "ground_state": {"method": "r²SCAN+rVV10", "program": "dft", "energy_above_hull_meV_per_atom": 8, "magnetic_order": "ferromagnetic", "kind_of_order_is_decided_in_this_method": false}, "notes_on_the_results": {"notes": ["Every transition is moved up by 1.81 eV, which makes the least direct gap 3.70 eV, as in HSE06. That is also its band gap.", "The transition across r²SCAN+rVV10's least direct gap, at Γ, is forbidden or nearly so: its Kane energy 2|p|²/m is under 0.01 eV. The first transition at that point whose mean Kane energy is 1 eV or more lies 3.08 eV higher.", "The polarisations' onsets lie close together: their spread, from where one reaches 1 per μm to where all do, is 0.05 eV.", "Up to 11 eV, the mean ε₂, smoothed by 0.1 eV, has 5 peaks, of which the lowest in energy and the most prominent are 0.99 at 5.0 eV, 4.8 at 6.9 eV, 1.6 at 7.8 eV and 3.2 at 9.0 eV.", "The remaining notes are on the crystal's structure and ground state.", "The magnetic order is undecided, since the lowest states are too close to rank with confidence. The spins lie 7.0 Å or more apart and hardly couple, so they would be paramagnetic at all but the lowest temperatures."]}, "run_times": {"this_property": ["HSE06 single point with band energies (18 atoms, 18 k-points, bands at 3 k-points, spin-polarised): 2.5 min on 16 vCPUs (AMD EPYC).", "HSE06 single point with band energies (18 atoms, 18 k-points, bands at 3 k-points, spin-polarised): 3.2 min on 32 vCPUs (Intel Xeon).", "PBEsol+U single point, 7 runs (18 atoms, 2×2×2 k-mesh, spin-polarised): 21 s to 5.7 min each on 4 vCPUs (Intel Xeon), summing to 21 min.", "PBEsol+U search for the lowest filling of the orbitals (18 atoms, 2×2×2 k-mesh, spin-polarised, light settings): 11 min on 4 vCPUs (Intel Xeon).", "r²SCAN+rVV10 single point with independent-particle optics, 2 runs (18 atoms, 75 k-points, spin-polarised): 88 s (1 k-point for the optics, 59 empty bands) and 4.8 min (120 empty bands, k·p interpolation between the k-points) on 16 vCPUs (Intel Xeon).", "Together these used 6.2 vCPU-hours."]}}